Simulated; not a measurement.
{"formula": "ZrTi3Nb", "space_group": "C2/m", "property": "plasma frequency and Fermi velocity", "method": {"name": "r²SCAN", "program": "The DFT code and BoltzTraP2 26.3.1", "known_error": "In our tests on 28 metals, its plasma frequencies missed the measured ones by 13% in the median and were mostly too high, most of all in the magnets Fe and FeSn, at 1.7 and 2.6 times the measured."}, "notes": ["BoltzTraP2 interpolated the bands from 6556 irreducible k-points. The sums over the Fermi surface are at 300 K, without spin–orbit coupling, averaged over magnetic domains. The plasma frequency is Drude's, unscreened. All electrons are taken to have one mean free path λ, which isn't calculated. Correlations that make electrons heavier are left out.", "These are the figures of the magnetic order that is given, and can change much with that order."], "caution": "The crystal's structure or ground state is in some doubt; see the notes after the results.", "values": {"plasma_frequency_eV": 2.69, "rms_fermi_velocity_1e5_m_per_s": 1.98, "resistivity_times_mean_free_path_1e-16_ohm_m2": 14.6, "lowest_plasma_frequency_eV": 1.67, "highest_plasma_frequency_eV": 3.12, "resistivity_times_mean_free_path_along_best_axis_1e-16_ohm_m2": 11.3, "resistivity_times_mean_free_path_along_worst_axis_1e-16_ohm_m2": 32.4}, "structure": {"cell": {"a": 17.353, "b": 3.396, "c": 6.518, "beta": 102.82}, "sites": [["Zr", "4i", 0.1913, 0, 0.3361], ["Ti", "4i", 0.0073, 0, 0.2302], ["Ti", "4i", 0.1983, 0, 0.8405], ["Ti", "4i", 0.4116, 0, 0.4367], ["Nb", "4i", 0.4003, 0, 0.9969]], "relaxed_in": "r²SCAN", "starting_structure": "a calculated one from the Alexandria database"}, "ground_state": {"method": "r²SCAN", "program": "dft", "energy_above_hull_meV_per_atom": 97, "magnetic_order": "antiferromagnetic", "kind_of_order_is_decided_in_this_method": false}, "notes_on_the_results": {"notes": ["The plasma frequency is 3.12 eV along b, 3.03 along c and 1.67 normal to the bc plane, with a root mean square of 2.69. On their own k-mesh, these sums have 1.33 states per eV and atom at the Fermi level.", "The resistivity times λ is 11.3 × 10⁻¹⁶ Ω m² along b, 11.6 along c and 32.4 normal to the bc plane, with a harmonic mean of 14.6.", "The remaining notes are on the crystal's structure and ground state.", "The magnetic order is undecided, since the lowest states are too close to rank with confidence. DFT often gives a metal weak moments that the real one lacks, so this one's may not be real.", "In its magnetic order, a distortion strains the crystal by up to 0.5% and shifts atoms by up to 0.01 Å, which is averaged out in the structure that is given."]}, "run_times": {"this_property": ["r²SCAN single point with band energies, 31 runs (20 atoms, 280 k-points, spin-polarised): from 1.7 min (bands at 109 k-points) to 7.3 min (bands at 369 k-points) on 16 vCPUs, summing to 1.8 h.", "BoltzTraP2, band interpolation and Boltzmann transport, 4 runs (20 atoms): from 7 s (44 bands, 304 irreducible k-points) to 30 s (44 bands, 2,211 irreducible k-points) on 4 vCPUs (Intel Xeon), summing to 56 s.", "BoltzTraP2, band interpolation and Boltzmann transport (20 atoms, 44 bands, 6,556 irreducible k-points): 1.8 min on 32 vCPUs (Intel Xeon).", "Together these used 29 vCPU-hours."]}}